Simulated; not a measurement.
{"formula": "Ca3Al2Si3O12", "space_group": "Ia-3d", "property": "sound speeds, the Debye temperature, and rough estimates of the thermal conductivity", "method": {"name": "Christoffel's equation for sound, starting from the crystal as relaxed in vdW-DF2", "program": "VASP 6.6.1", "run_in": "vdW-DF2", "by_quantity": ["Debye temperature, longitudinal speed of sound, transverse speed of sound: vdW-DF2, from the elastic constants"], "in_general": "The elastic constants, from strained cells in the ground state's own method, give the speeds and the Debye temperature. Cahill's model gives the conductivity of a glass, and Slack's formula a rough one for the crystal, with no scattering calculated and the anharmonicity guessed from Poisson's ratio. In our test on 51 measured crystals, with r²SCAN's elastic constants, Slack's was typically off by a factor of 2.6, either way. The ground state's own program gives the stresses. Our own scripts fit the elastic constants to them, and apply the published formulas."}, "structure": {"cell": {"a": 12.07}, "sites": [["Ca", "24c", 0.125, 0, 0.25], ["Al", "16a", 0, 0, 0], ["Si", "24d", 0.375, 0, 0.25], ["O", "96h", 0.0381, 0.0447, 0.6516]], "relaxed_in": "vdW-DF2", "starting_structure": "a measured one from the Crystallography Open Database"}, "values": {"longitudinal_sound_speed_of_a_polycrystal_in_km/s": 9.05, "shear_sound_speed_of_a_polycrystal_in_km/s": 5.33, "Debye_mean_of_the_sound_speeds_in_km/s": 5.91, "highest_sound_speed_in_any_direction_in_km/s": 9.14, "lowest_sound_speed_in_any_direction_in_km/s": 5.26, "acoustic_impedance_of_a_polycrystal_in_MRayl": 30.8, "Debye_temperature_from_the_elastic_constants_in_K": 791, "least_lattice_thermal_conductivity_at_300_K_by_Cahill's_model_in_W/(m_K)": 1.54, "lattice_thermal_conductivity_at_300_K_by_Slack's_formula_in_W/(m_K)": 7.1}, "notes_on_the_results": {"notes": ["Sound, from the elastic constants by VASP's vdW-DF2: in a polycrystal 9.05 km/s lengthwise and 5.33 in shear, from a bulk modulus of 150 GPa, a shear modulus of 96.7 GPa and a density of 3.40 g/cm³. Its acoustic impedance is 30.8 MRayl.", "The three waves' speeds in km/s are 9.14, 5.26 and 5.26 along a. Over all directions they range from 5.26 to 9.14.", "Debye temperature: 791 K, from a mean speed of 5.91 km/s, which is over the single crystal's directions and weights the slowest waves most.", "Cahill's model gives 1.54 W/(m K) at 300 K for the conductivity that its lattice would have as a glass, which is roughly the least that it could have.", "Slack's formula gives 7.1 W/(m K) at 300 K, for 80 atoms in the primitive cell and a Grüneisen parameter of 1.43, which is only guessed from Poisson's ratio, 0.23. No scattering of phonons was calculated."]}, "run_times": {"this_calculation": ["The learned potential PET-OMat, finite-difference Hessian to precondition DFT's relaxation, 2 runs (80 atoms): 21 s each on 4 vCPUs (AMD EPYC).", "VASP, vdW-DF2 relaxation in a fixed cell for the elastic constants, 2 runs (80 atoms, 3×3×3 k-mesh, 3 steps): 19 to 27 min each on 32 vCPUs.", "Together these used 25 vCPU-hours."]}}